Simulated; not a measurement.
{"formula": "Sr3Y(BO3)3", "space_group": "R-3", "property": "Raman spectrum", "method": {"name": "harmonic modes at Γ, from force constants, Born charges and Raman tensors by perturbation theory in r²SCAN, with Placzek's formula for a powder's areas at 532 nm and 300 K, off resonance", "program": "The DFT code, with our own scripts for the modes, their symmetries and their areas", "known_error": "In our tests on 40 insulators, half of 110 measured Raman lines were met within 1.4%, and nine in ten within 7%; the line of largest area was the one that is measured strongest in 8 of 10 crystals (whose spectra we took from memory), and no efficiency was set against a measured one."}, "notes": ["Strongest means of largest area. Widths aren't calculated, and a narrow line may stand taller.", "Only a few kinds of bond are examined in naming a mode's motion, so it may also stretch others.", "The remaining notes are on the crystal's structure and ground state.", "The gap in r²SCAN is typically 20 to 30% too narrow, by our tests."], "caution": "Some of these results are doubtful; see the notes after them.", "values": {"lines_allowed_by_symmetry": 30, "strongest_line_cm-1": 322, "strongest_line_percent_of_area": 16, "strongest_line_efficiency_1e-9_per_cm_per_sr": 18, "total_efficiency_1e-9_per_cm_per_sr": 120, "lines": [{"frequency_cm-1": 69, "symmetry": "Ag", "area_percent_of_strongest": 76, "kinetic_energy_and_motion": "Sr 57%, O 41%"}, {"frequency_cm-1": 98, "symmetry": "Eg", "area_percent_of_strongest": 8, "kinetic_energy_and_motion": "Sr 92%"}, {"frequency_cm-1": 108, "symmetry": "Ag", "area_percent_of_strongest": 2, "kinetic_energy_and_motion": "Sr 85%"}, {"frequency_cm-1": 121, "symmetry": "Eg", "area_percent_of_strongest": 12, "kinetic_energy_and_motion": "Sr 73%, O 25%"}, {"frequency_cm-1": 123, "symmetry": "Ag", "area_percent_of_strongest": 12, "kinetic_energy_and_motion": "Sr 51%, O 45%"}, {"frequency_cm-1": 137, "symmetry": "Ag", "area_percent_of_strongest": 8, "kinetic_energy_and_motion": "Sr 48%, O 44%"}, {"frequency_cm-1": 154, "symmetry": "Eg", "area_percent_of_strongest": 17, "kinetic_energy_and_motion": "Sr 74%, O 23%"}, {"frequency_cm-1": 173, "symmetry": "Eg", "area_percent_of_strongest": 24, "kinetic_energy_and_motion": "O 74%, Sr 24%; turns BO₃ groups"}, {"frequency_cm-1": 183, "symmetry": "Ag", "area_percent_of_strongest": 6, "kinetic_energy_and_motion": "O 50%, Sr 45%"}, {"frequency_cm-1": 190, "symmetry": "Eg", "area_percent_of_strongest": 33, "kinetic_energy_and_motion": "O 77%; shifts BO₃ groups"}, {"frequency_cm-1": 214, "symmetry": "Eg", "area_percent_of_strongest": 18, "kinetic_energy_and_motion": "O 73%, Sr 21%"}, {"frequency_cm-1": 224, "symmetry": "Ag", "area_percent_of_strongest": 15, "kinetic_energy_and_motion": "O 84%; turns BO₃ groups"}, {"frequency_cm-1": 243, "symmetry": "Ag", "area_percent_of_strongest": 15, "kinetic_energy_and_motion": "O 83%, B 15%; shifts BO₃ groups"}, {"frequency_cm-1": 270, "symmetry": "Eg", "area_percent_of_strongest": 63, "kinetic_energy_and_motion": "O 83%; shifts BO₃ groups"}, {"frequency_cm-1": 312, "symmetry": "Eg", "area_percent_of_strongest": 19, "kinetic_energy_and_motion": "O 88%"}, {"frequency_cm-1": 322, "symmetry": "Eg", "area_percent_of_strongest": 100, "kinetic_energy_and_motion": "O 95%; turns BO₃ groups"}, {"frequency_cm-1": 360, "symmetry": "Ag", "area_percent_of_strongest": 41, "kinetic_energy_and_motion": "O 90%"}, {"frequency_cm-1": 407, "symmetry": "Ag", "area_percent_of_strongest": 7, "kinetic_energy_and_motion": "O 90%; turns BO₃ groups"}, {"frequency_cm-1": 580, "symmetry": "Eg", "area_percent_of_strongest": 8, "kinetic_energy_and_motion": "O 89%; bends BO₃ groups"}, {"frequency_cm-1": 586, "symmetry": "Ag", "area_percent_of_strongest": 8, "kinetic_energy_and_motion": "O 90%; bends BO₃ groups"}, {"frequency_cm-1": 603, "symmetry": "Eg", "area_percent_of_strongest": 6, "kinetic_energy_and_motion": "O 91%; bends BO₃ groups"}, {"frequency_cm-1": 603, "symmetry": "Ag", "area_percent_of_strongest": 14, "kinetic_energy_and_motion": "O 88%; bends BO₃ groups"}, {"frequency_cm-1": 767, "symmetry": "Eg", "area_percent_of_strongest": "<1", "kinetic_energy_and_motion": "B 78%, O 22%; bends BO₃ groups"}, {"frequency_cm-1": 771, "symmetry": "Ag", "area_percent_of_strongest": 3, "kinetic_energy_and_motion": "B 76%, O 24%; bends BO₃ groups"}, {"frequency_cm-1": 937, "symmetry": "Eg", "area_percent_of_strongest": 5, "kinetic_energy_and_motion": "O 99%; stretches B–O symmetrically"}, {"frequency_cm-1": 945, "symmetry": "Ag", "area_percent_of_strongest": 88, "kinetic_energy_and_motion": "O 99%; stretches B–O symmetrically"}, {"frequency_cm-1": 1200, "symmetry": "Eg", "area_percent_of_strongest": 19, "kinetic_energy_and_motion": "B 74%, O 26%; stretches B–O antisymmetrically"}, {"frequency_cm-1": 1292, "symmetry": "Ag", "area_percent_of_strongest": "<1", "kinetic_energy_and_motion": "B 71%, O 29%; stretches B–O antisymmetrically"}, {"frequency_cm-1": 1309, "symmetry": "Eg", "area_percent_of_strongest": 9, "kinetic_energy_and_motion": "B 73%, O 27%; stretches B–O antisymmetrically"}, {"frequency_cm-1": 1317, "symmetry": "Ag", "area_percent_of_strongest": 7, "kinetic_energy_and_motion": "B 72%, O 28%; stretches B–O antisymmetrically"}], "optical_modes_by_where_symmetry_allows_them": {"Raman": "15Ag + 15Eg", "infrared": "16Au + 16Eu"}, "mean_electronic_permittivity": 3.03}, "structure": {"cell": {"a": 12.372, "c": 9.382}, "sites": [["Sr", "18f", 0.0418, 0.4647, 0.3132], ["Y", "3a", 0, 0, 0], ["Y", "3b", 0, 0, 0.5], ["B", "18f", 0.0561, 0.2013, 0.2378], ["O", "18f", 0.0068, 0.7408, 0.8072], ["O", "18f", 0.0465, 0.8797, 0.1443], ["O", "18f", 0.0584, 0.1763, 0.3816]], "relaxed_in": "r²SCAN", "starting_structure": "a calculated one from the Materials Project"}, "ground_state": {"method": "r²SCAN", "program": "dft", "energy_above_hull_meV_per_atom": 7, "magnetic_order": "none"}, "notes_on_the_results": {"notes": ["The line at 945 cm⁻¹ is 88% as strong as the strongest, so a small error could make them change places.", "For the three strongest lines, the sites with at least 15% of the kinetic energy are: O2 (76%) in the Eg line at 322 cm⁻¹; O3 (39%), O2 (31%) and O1 (29%) in the Ag line at 945 cm⁻¹; Sr (57%) and O1 (27%) in the Ag line at 69 cm⁻¹. An element's sites are numbered in the structure's order.", "A separate calculation of its harmonic spectrum, by frozen waves, found no imaginary mode at its own wavevectors."]}, "run_times": {"this_property": ["r²SCAN DFPT Γ-point phonons, permittivity and Born charges with their ground state (32 atoms, 3×3×3 k-mesh, further k-points of its own for the field's response): 45 s on 16 vCPUs (AMD EPYC).", "r²SCAN DFPT Raman tensors and χ⁽²⁾ with their ground state (32 atoms, 2×2×2 k-mesh, 3×3×3 k-mesh for the density and further k-points of its own for the field's response): 76 s on 16 vCPUs (AMD EPYC).", "Together these used 32 vCPU-minutes."]}}